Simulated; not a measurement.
{"material": "amorphous Ge₁₁Si₅Te₆₈Se₁₆", "nominal_atomic_percent": {"Ge": 11.0, "Se": 16.0, "Si": 5.0, "Te": 68.0}, "how_its_cells_were_made": "A learned potential (a NEP) cooled 6 melts of about 100 atoms (starting temperature 1200 K) at 0.7 K/ps, under 0.3 GPa, and another, PET-MAD, annealed them. VASP, in r²SCAN+rVV10 without spin, then relaxed each glass's atoms and volume at 0 K. The melts were cooled under a load, which was chosen to bring six trial glasses near their measured densities. So fast a quench leaves more disorder than a real glass has, and the composition may really crystallise or unmix.", "cells": 6, "density": {"method": "The volume that VASP's r²SCAN+rVV10 gave after the learned potential's quench.", "known_error": "It was about 4% under the measured density in 32 chalcogenide glasses and films.", "g_per_cm3": 5.17}, "thermal_conductivity": {"method": "Calculated by the harmonic theory of Allen and Feldman, in r²SCAN+rVV10 without spin, by our plane-wave PAW DFT code. That relaxed each cell's atoms again at its volume, to 0.003 eV/Å, and found its force constants by perturbation theory, at 300 eV and Γ. They were interpolated to 4×4×4 wavevectors, with the long-ranged forces of the Born charges. Those forces are left out in cells 1, 3, 4, 5 and 6, where the filled and empty levels at that k-point, which may be a defect's, lie within 0.5 eV, and the levels there are smeared by 0.05 eV. A mode's diffusivity sums its couplings to the others by the heat flux, and we gave that sum's delta function a Gaussian's standard deviation of 0.28 to 0.29 meV, which is four spacings of the lower half of the modes. The modes have Bose–Einstein statistics, and the structure is frozen at every temperature. Anharmonicity, the long free paths of sound waves, any electrons' heat and a film's interfaces are left out.", "known_error": "It usually reads low, and it failed its check on changes. For about 35 chalcogenide glasses and films at room temperature, it gave a median of about 0.75 of the measured value, and 0.6 to 1.15 for eight in ten. Most bulk selenides read about 0.7, as did Ge₂Sb₂Te₅, the best-measured film, while one laboratory's films and two Te-rich glasses mostly read high. It followed the changes among bulk Ge–Ga–Se glasses, but among like tellurides it did worse than assuming none. Other temperatures are unchecked, and many such glasses soften or crystallise below 600 K.", "numerical_tests": "In tests on about ten chalcogenide cells, another k-point moved the value at 300 K by up to 4%, and the recommended 500 eV by about 1% at most. Leaving out the Born charges' forces lowered it by 2 to 6%. VASP's force constants, with our own sum, gave 7% more in one cell. Twice the atoms moved GeSe₂'s by −1 ± 3%.", "cautions": ["Some of these results are doubtful; see the notes after them."], "at_300_k_w_per_m_k": 0.122, "its_standard_error_over_the_cells": 0.002, "by_cell_at_300_k_w_per_m_k": {"1": 0.122, "2": 0.122, "3": 0.133, "4": 0.116, "5": 0.117, "6": 0.123}, "thermal_diffusivity_at_300_k_mm2_per_s": 0.107, "by_temperature_w_per_m_k": {"100 K": 0.116, "150 K": 0.12, "200 K": 0.121, "250 K": 0.122, "300 K": 0.122, "400 K": 0.123, "500 K": 0.123, "600 K": 0.123}, "notes_on_the_results": {"cautions": ["In cells 3 and 5, some interpolated modes away from Γ are imaginary, and are left out."]}}, "minimum_thermal_conductivity": {"method": "Cahill and Pohl's formula, for comparison, with the speeds of sound from Voigt's averages of VASP's r²SCAN+rVV10 elastic constants. For those a learned potential proposed how the ions follow a strain.", "known_error": "It reads high. For about 35 chalcogenides, the value at 300 K was a median 1.3 times the measured one, and 1.1 to 2.1 for eight in ten. Such cells' Young's moduli average about 14% under the measured ones, so the speeds are probably a little low.", "longitudinal_and_transverse_speeds_km_per_s": [2.14, 1.16], "at_300_k_w_per_m_k": 0.23, "at_high_temperature_w_per_m_k": 0.23}, "thermodynamics": {"method": "Our harmonic sums over the same r²SCAN+rVV10 modes of our DFT code, at constant volume.", "known_error": "They weren't checked against measurements. They leave out anharmonicity, expansion, the glass transition and the configurational entropy.", "heat_capacity_j_per_g_k": {"100 K": 0.178, "150 K": 0.2, "200 K": 0.211, "250 K": 0.217, "300 K": 0.22, "400 K": 0.224, "500 K": 0.226, "600 K": 0.227}, "vibrational_entropy_at_300_k_j_per_k_and_mole_of_atoms": 47.2, "zero_point_energy_mev_per_atom": 21.8}, "vibrations": {"method": "Our sums over the same harmonic r²SCAN+rVV10 modes and Allen–Feldman diffusivities of our DFT code, with the cells pooled. A participation ratio is 1 where all atoms share a mode's energy equally.", "known_error": "They weren't checked against measurements. In four cells of various glasses, VASP's wavenumbers agreed within about 5 cm⁻¹ (root mean square). So small a cell describes the lowest band poorly, and overstates a localised mode's participation ratio.", "columns": ["per cent of the modes", "their mean diffusivity in mm²/s", "per cent of the conductivity at 300 K", "their mean participation ratio at Γ", "per cent of the infrared intensity at Γ, by the Born charges of cell 2"], "by_wavenumber_per_cm": {"0 to 50": [23.8, 0.257, 59.2, 0.43, 7.7], "50 to 100": [32.8, 0.112, 35.1, 0.39, 19.6], "100 to 150": [14.7, 0.026, 3.6, 0.14, 18.4], "150 to 200": [12.8, 0.012, 1.5, 0.09, 9.4], "200 to 250": [7.6, 0.006, 0.4, 0.05, 11.5], "250 to 300": [3.3, 0.004, 0.1, 0.04, 7.2], "300 to 350": [0.8, 0.0, 0.0, 0.02, 0.2], "350 to 400": [1.8, 0.003, 0.0, 0.02, 17.2], "400 to 450": [2.1, 0.002, 0.0, 0.03, 8.8], "450 to 500": [0.3, 0.0, 0.0, 0.03, 0.0]}}, "run_times": ["r²SCAN+rVV10 relaxation, perturbation theory and Allen–Feldman sums in our DFT code, 5 runs (100 atoms): 3,026 to 3,403 s each on 16 vCPUs (AMD EPYC).", "r²SCAN+rVV10 relaxation, perturbation theory with a field and Allen–Feldman sums in our DFT code (100 atoms): 3,446 s on 16 vCPUs (AMD EPYC)."]}